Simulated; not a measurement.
{"formula": "CaZnSn", "space_group": "P6_3/mmc", "property": "Mössbauer parameters", "of": {"nucleus": "119Sn"}, "method": {"name": "r²SCAN", "program": "dft", "known_error": "In our tests its isomer shifts missed 27 measured ones by 0.12 mm/s on average, and its splittings were typically a quarter off, and too large for tin(II)."}, "notes": ["The parameters are for atoms at rest. Velocities are for the γ ray of 23.87 keV. The splitting has the sign of eQVzz, for the excited level's tabulated quadrupole moment Q of −132 mb (Stone, IAEA, INDC(NDS)-0833, 2021).", "The isomer shift is against CaSnO₃ or SnO₂, from the density at the nucleus by a straight line that is fitted to the measured shifts of 27 sites. How well it ranks similar crystals hasn't been tested.", "Spin–orbit coupling is left out, which can move the gradients at and beside Sn. In our tests it moved some heavy elements' by next to nothing, and Bi's in Bi₂Se₃ by over half.", "The remaining notes are on the crystal's structure and ground state.", "A real form can lie above another if it is made at high pressure or temperature. DFT can also misrank two forms, as r²SCAN puts rutile above anatase, and hcp Co above bcc."], "caution": "The crystal's structure or ground state is in some doubt; see the notes after the results.", "structure": {"cell": {"a": 4.538, "c": 8.436}, "sites": [["Ca", "2a", 0, 0, 0], ["Zn", "2c", "1/3", "2/3", 0.25], ["Sn", "2d", "1/3", "2/3", 0.75]], "relaxed_in": "r²SCAN", "starting_structure": "a calculated one from the Materials Project"}, "values": {"sites": {"Sn": {"isomer_shift_mm_per_s": 1.71, "quadrupole_splitting_mm_per_s": 0.31, "Vzz_1e21_V_per_m2": -3.69, "asymmetry": 0, "Vzz_axis": "along c"}}}, "ground_state": {"method": "r²SCAN", "program": "dft", "energy_above_hull_meV_per_atom": 24, "magnetic_order": "none"}, "notes_on_the_results": {"notes": ["By Löwdin's projections, Sn's valence shell holds 1.52 s and 3.91 p electrons, of which the p orbital along the axis of Vzz holds 1.38 electrons, and the two across it 1.26 each on average. These counts move charge from anions to cations, so they compare only between sites with like neighbours, and to about 0.03 electron. In our tests an imbalance of under 0.2 electron followed the gradient poorly. In a few test crystals an s electron was worth about +3.6 mm/s of shift, and a p electron −0.4.", "The remaining notes are on the crystal's structure and ground state.", "The crystal lies 24 meV per atom above another structure of this formula, a measured one (COD 1527393) in space group P6_3mc."]}, "run_times": {"this_property": ["r²SCAN single point with electric field gradients (6 atoms, 3,240 k-points): 7 s on 16 vCPUs (AMD EPYC).", "r²SCAN single point with electric field gradients (6 atoms, 1,568 k-points): 11 s on 4 vCPUs (AMD EPYC).", "r²SCAN single point (6 atoms, 726 k-points): 9 s on 4 vCPUs (AMD EPYC).", "Together these used 3.2 vCPU-minutes."]}}